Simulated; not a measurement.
{"formula": "Ba3As4", "space_group": "Fdd2", "property": "band gap", "method": {"name": "HSE06, without phonons or spin–orbit coupling, but for the values that name the coupling", "program": "dft", "known_error": "In our tests on 150 semiconductors to which it gave 1 to 4 eV, HSE06 missed the measured gap by 0.3 eV on average, and was up to about 1 eV too narrow in ionic ones."}, "values": {"band_gap_eV": 1.01, "gap_type": "direct", "valence_top_at": "Γ", "conduction_bottom_at": "Γ", "least_direct_gap_eV": 1.01, "band_gap_with_spin_orbit_eV": 1.0}, "structure": {"cell": {"a": 15.421, "b": 18.823, "c": 6.309}, "sites": [["Ba", "8a", 0, 0, 0], ["Ba", "16b", -0.001, 0.1675, 0.4907], ["As", "16b", 0.083, 0.0002, 0.4967], ["As", "16b", 0.0901, 0.3288, 0.498]], "relaxed_in": "r²SCAN+rVV10", "starting_structure": "a calculated one, made by putting other elements into a structure from the Materials Project or the Crystallography Open Database and relaxing it with the learned potential PET-OMat"}, "ground_state": {"method": "r²SCAN+rVV10", "program": "dft", "energy_above_hull_meV_per_atom": 0, "band_gap_eV": 0.62, "magnetic_order": "none"}, "notes_on_the_results": {"notes": ["The gap with spin–orbit coupling is HSE06's, less the 0.01 eV that the coupling takes from the gap in r²SCAN on this structure."]}, "run_times": {"this_property": ["HSE06 single point with band energies (14 atoms, 45 k-points, bands at 6 k-points): 61 s on 32 vCPUs (AMD EPYC).", "r²SCAN single point, 2 runs (14 atoms): 13 s (24 k-points) and 26 s (81 k-points) on 4 vCPUs (AMD EPYC).", "r²SCAN single point with band energies (14 atoms, 48 k-points, bands at 88 k-points): 29 s on 16 vCPUs (AMD EPYC).", "r²SCAN single point with band energies (14 atoms, 48 k-points, bands at 4 k-points): 32 s on 4 vCPUs (AMD EPYC).", "r²SCAN+SOC single point with band energies (14 atoms, 45 k-points, with a search for the band edges over many further k-points): 1.7 min on 16 vCPUs (AMD EPYC).", "Together these used 72 vCPU-minutes.", "Of these, the runs added for a study of the band edges with spin–orbit coupling (methods run: r²SCAN, r²SCAN+SOC) used 40 vCPU-minutes.", "A calculation may also rest on runs that weren't added for it."]}}